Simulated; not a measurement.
{"material": "amorphous B₃₈Si₃₇Ca₂₅ oxide", "family": "silicate glasses and oxynitrides", "design": {"base": "Si", "second": "Ca", "second_percent": 25, "third": "B", "third_percent": 38, "fourth": null, "fourth_percent": 0, "nitrogen": 0}, "nominal_atomic_percent": {"B": 14.84, "Ca": 9.77, "O": 60.94, "Si": 14.45}, "method": "The learned potential PET-MAD-S 1.6 cooled 6 melts of about 99 atoms (starting temperature 4000 to 4400 K) at 110 to 120 K/ps, with its pressure corrected to DFT's, to 45% of their starting temperature, and then to 300 K in a few ps. r²SCAN+rVV10 then relaxed each glass's atoms and volume at 0 K. Springs kept the hot anions from pairing. So fast a quench leaves more disorder than a real glass has, and the composition may really crystallise or unmix. VASP then calculated the cells in r²SCAN+rVV10 at one k-point, without spin. A cell counts as relaxed if no force is over 0.15 eV/Å. A learned potential proposes how the ions follow a strain or a field, and directions in which it slides are pinned. That can leave one cell's modulus a fifth too high. The moduli are Voigt's averages, an upper bound. Neighbours are counted within 1.32 times the cation's usual distance to its three nearest anions, and their means are over the cations. The mean bond length averages each kind of bond's median. The formation energy is from the elements' crystals and molecules, whose runs had their own cutoff and k-meshes, with no correction. The electrons' responses are plain r²SCAN's. The spectrum is of independent electrons on a finer mesh, with the empty bands raised by HSE06's shift. Tauc's line is fitted where α is 30,000 to 200,000 per cm, and no gap is given where it ends well below the cells' lowest transitions. The index is at 633 nm, from ε∞ in a finite field, with that spectrum's dispersion.", "check_against_measurements": {"summary": "Against measurements on dense films and bulk glasses of oxides and oxynitrides, this method's mean error, and its root-mean-square error in a change, were: density 1% low and 5% (45 cases); Young's modulus 18% low and 21% (29 cases); index 1% high and 3% (34 cases); dielectric constant κ 3% low and 37% (76 cases); Tauc gap 13% low and 23% (31 cases, and 1 with no value). Over amorphous materials of all sorts, they were 1% high and 2% for 50 bond lengths, and 1% high and 13% for 53 coordination numbers. No formation energy or thermal conductivity was compared.", "properties": {"density": {"bar": "met", "least_change_taken_as_resolved": "12%"}, "Young's modulus": {"bar": "missed, with an error in a change of 21% (23% among films), against a bar of 11% and 64% for predicting no change", "least_change_taken_as_resolved": "26%"}, "refractive index": {"bar": "missed, with an error in a change of 4.1% among films, against a bar of 3.5% and 19% for predicting no change", "least_change_taken_as_resolved": "7%"}, "dielectric constant κ": {"bar": "missed, with an error in a change of 37% (45% among films), against a bar of 15% and 90% for predicting no change", "least_change_taken_as_resolved": "57%"}, "Tauc gap": {"bar": "missed, with an error in a change of 23%, against a bar of 9% and 39% for predicting no change", "least_change_taken_as_resolved": "26%"}, "mean bond length": {"bar": "missed, with an error in a change of 2.7% among films, against a bar of 2% and 22% for predicting no change", "least_change_taken_as_resolved": "4%"}, "mean coordination number": {"bar": "missed, with an error in a change of 13% (15% among films), against a bar of 10% and 69% for predicting no change", "least_change_taken_as_resolved": "17%"}}}, "density_g_per_cm3": {"mean": 2.414, "standard_error": 0.054, "cells": 6}, "youngs_modulus_gpa": {"mean": 48.627, "standard_error": 3.084, "cells": 6}, "refractive_index": {"mean": 1.547, "standard_error": 0.016, "cells": 4}, "static_dielectric_constant": {"mean": 5.83, "standard_error": 0.287, "cells": 4}, "tauc_gap_ev": {"mean": 6.698, "standard_error": 0.113, "cells": 4}, "mean_coordination": {"mean": 4.177, "standard_error": 0.065, "cells": 6}, "mean_bond_length_angstrom": {"mean": 1.837, "standard_error": 0.017, "cells": 6}, "formation_energy_ev_per_atom": {"mean": -2.915, "standard_error": 0.01, "cells": 6}, "reuss_lower_bound_on_youngs_modulus_gpa": 36.755, "neighbours": {"B": {"O": {"number": 3.068, "median_distance_angstrom": 1.382}}, "Ca": {"O": {"number": 6.121, "median_distance_angstrom": 2.389}}, "O": {"B": {"number": 0.746, "median_distance_angstrom": 1.382}, "Ca": {"number": 0.981, "median_distance_angstrom": 2.389}, "Si": {"number": 0.95, "median_distance_angstrom": 1.624}}, "Si": {"O": {"number": 4.0, "median_distance_angstrom": 1.624}}}, "spectrum": {"note": "Near and below the gap it includes the defect states that so fast a quench leaves.", "photon_energy_ev": [5.7, 6.2, 6.7, 7.2, 7.7, 8.2, 8.7, 9.2, 9.7], "epsilon_2": [0.002, 0.01, 0.037, 0.095, 0.214, 0.405, 0.82, 1.375, 1.851]}, "notes_on_the_results": {"remarks": ["HSE06's highest filled and lowest empty levels at Γ, which may be a defect's, lie 5.78, 5.67, 5.78, 5.73 eV apart in the cells. It puts the six levels on each side of the gap 1.16 eV further apart, on average, than r²SCAN does.", "Tauc's line is fitted to the cells' mean r²SCAN spectrum of independent electrons, raised by that much, where α is 30,000 to 200,000 cm⁻¹. α first reaches 10,000 cm⁻¹ at 6.85 eV and 100,000 cm⁻¹ at 8.30 eV.", "The cells' own indices are 1.531, 1.518, 1.590, 1.547, and those cells' mean density is 2.384 g/cm³."]}, "run_times": ["melt and quench on the learned potential PET-MAD-S 1.6 (with VASP's single points, to correct its pressure), 6 runs (97 to 103 atoms): 6,188 to 9,805 s each on 4 vCPUs (AMD EPYC).", "r²SCAN+rVV10 relaxation in VASP, 6 runs (97 to 103 atoms): 448 to 2,725 s each on 16 vCPUs (AMD EPYC, Intel Xeon).", "r²SCAN response to a field in VASP, 4 runs (97 to 103 atoms): 1,058 to 2,445 s each on 16 vCPUs (AMD EPYC, Intel Xeon).", "r²SCAN response to a field in VASP (again, by damped steps, as the Born charges had missed their sum rule), 2 runs (97 to 103 atoms): 1,399 to 3,211 s each on 16 vCPUs (AMD EPYC, Intel Xeon).", "r²SCAN+rVV10 force constants in VASP, 4 runs (97 to 103 atoms): 589 to 1,004 s each on 16 vCPUs (AMD EPYC, Intel Xeon).", "r²SCAN+rVV10 elastic constants in VASP, 6 runs (97 to 103 atoms): 823 to 3,252 s each on 16 vCPUs (AMD EPYC, Intel Xeon).", "HSE06 levels in VASP, 4 runs (97 to 103 atoms): 188 to 226 s each on 16 vCPUs (AMD EPYC).", "r²SCAN optical spectrum in VASP, 4 runs (97 to 103 atoms): 403 to 897 s each on 16 vCPUs (AMD EPYC, Intel Xeon)."]}